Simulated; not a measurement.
{"formula": "Sc6GeAs2S3", "space_group": "C2/m", "property": "Bader charges", "method": {"name": "r²SCAN, with Bader's analysis of the density", "program": "our DFT code", "known_error": "In our tests on over 100 crystals, our DFT code's and VASP's mean charges of an element differed by 0.01 e in the median, and by about 0.3 e at most, in perchlorates, where our DFT code's match a calculation with all the electrons."}, "notes": ["A Bader charge is not an oxidation state: in a salt it's usually smaller, and in an alloy it also counts how the atoms share the space.", "Our own script averages the atoms' charges, and gives any maximum of the density on a bond between two like atoms of a non-metal or metalloid to those atoms.", "Electrons between the atoms, as in an electride, count as an atom's unless the density has a maximum there."], "values": {"mean_charges_e": {"Sc": 1.66, "Ge": -1.85, "As": -1.75, "S": -1.52}, "mean_basin_volumes_Å3": {"Sc": 11.0, "Ge": 29.1, "As": 28.9, "S": 26.1}}, "structure": {"cell": {"a": 16.535, "b": 3.787, "c": 7.585, "beta": 103.34}, "sites": [["Sc", "4i", 0.1652, 0, 0.0815], ["Sc", "4i", 0.1668, 0, 0.5832], ["Sc", "4i", 0.4992, 0, 0.2477], ["Ge", "2a", 0, 0, 0], ["As", "4i", 0.3332, 0, 0.6664], ["S", "2c", 0, 0, 0.5], ["S", "4i", 0.3324, 0, 0.1674]], "relaxed_in": "r²SCAN", "starting_structure": "a calculated one from the Alexandria database"}, "ground_state": {"method": "r²SCAN", "program": "our DFT code", "energy_above_hull_meV_per_atom": 12, "magnetic_order": "none"}, "run_times": {"this_property": ["Our DFT code, r²SCAN single point with Bader charges (12 atoms, 450 k-points): 18 s on 16 vCPUs (AMD EPYC)."]}}